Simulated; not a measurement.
{"formula": "Tl2MnBr2Cl2", "space_group": "C2/m", "property": "relaxed structure and formation energy", "method": {"name": "r²SCAN+U+rVV10 (U = 1.7 eV on Mn)", "program": "our DFT code", "known_error": "On oxides and halides with a U in our tests, it missed measured formation enthalpies by 0.03 eV per atom and volumes by 2% on average. Its competing phases and elements may have used any of our builds. Put on one zero, their energies agreed within 0.13 meV per atom in nine of ten, but about one magnetic run in fifty ended in another state."}, "notes": ["A learned potential took the relaxation's first steps, and DFT finished it. No distortion of lower symmetry was looked for, except any that an order of spins or orbitals brings, so the crystal may be unstable against one.", "The values with spin–orbit coupling rest on a further run, with no atom moved and the spins started along c. All the others leave it out. In our tests on six compounds, our DFT code and VASP differed by 0.01 eV per atom on average in the coupling's effect on the formation energy.", "The hull is built from a list of measured and predicted phases of these elements, in the same method. Most of those were relaxed by a learned potential and then loosely by DFT, which in a few left the potential's cell as it was.", "The energies of the metals with a U, and of O₂, F₂ and Cl₂, each have a shift that is fitted to measured formation enthalpies.", "The formation energy is relative to hcp Tl, Mn's fitted energy, solid Br₂ and Cl₂'s fitted energy.", "Our list of phases has no other structure of this formula, so none was compared.", "Its gap is called direct or indirect in the zone of the magnetic cell, which is twice as large as the crystal's primitive cell and folds its bands.", "In our tests on five chlorides and bromides, the gap in r²SCAN with a U was up to 1.5 eV too narrow.", "With spin–orbit coupling a gap in r²SCAN+U+rVV10 is usually too narrow, so it needn't be nearer the real one than the gap without.", "r²SCAN+U+rVV10 can choose the wrong magnetic order, or give one to a crystal that really has none."], "structure": {"cell": {"a": 15.185, "b": 4.04, "c": 7.457, "beta": 116.52}, "sites": [["Tl", "4i", 0.1546, 0, 0.6793], ["Mn", "2a", 0, 0, 0], ["Br", "4i", 0.4837, 0, 0.7373], ["Cl", "4i", 0.1797, 0, 0.1212]], "relaxed_in": "r²SCAN+U+rVV10 (U = 1.7 eV on Mn)", "before_relaxation": {"source": "a calculated one from the Alexandria database", "space_group": "C2/m", "cell": {"a": 15.486, "b": 4.12, "c": 7.704, "beta": 118.28}, "sites": [["Tl", "4i", 0.153, 0, 0.6881], ["Mn", "2a", 0, 0, 0], ["Br", "4i", 0.4813, 0, 0.7408], ["Cl", "4i", 0.1776, 0, 0.123]]}}, "values": {"formation_energy_eV_per_atom": -1.205, "energy_above_hull_meV_per_atom": 48, "band_gap_eV": 3.05, "gap_is_direct": false, "least_direct_gap_eV": 3.3, "density_g_per_cm3": 5.63, "volume_Å3_per_atom": 29.24, "magnetic_order": "antiferromagnetic", "kind_of_order_is_decided_in_this_method": true, "net_moment_μB_per_formula_unit": 0.0, "formation_energy_with_spin_orbit_eV_per_atom": -1.154, "band_gap_with_spin_orbit_eV": 2.89, "dimensions_of_bonding": 3, "is_polar": false, "nearest_neighbours_Å": {"Mn–Cl": 2.46, "Mn–Br": 2.75, "Tl–Cl": 3.05}, "neighbours": {"Tl": "3 Cl (2 at 3.05 and 1 at 3.14 Å) and 4 Br (2 at 3.46 and 2 at 3.51 Å)", "Mn": "2 Cl at 2.46 Å (180° apart) and 4 Br at 2.75 Å [MnCl₂Br₄ octahedron, angles 85 to 95°]", "Br": "2 Mn at 2.75 Å (95° apart) and 4 Tl (2 at 3.46 and 2 at 3.51 Å)", "Cl": "1 Mn at 2.46 Å and 3 Tl (2 at 3.05 and 1 at 3.14 Å)"}, "lowest_mixture_of_other_formulas": [{"formula": "TlMnCl3", "space_group": "Pnma", "share_of_atoms": 0.476, "formation_energy_eV_per_atom": -1.48, "structure_is_from": "the Materials Project"}, {"formula": "TlBr", "space_group": "Pm-3m", "share_of_atoms": 0.286, "formation_energy_eV_per_atom": -0.954, "structure_is_from": "the Materials Project"}, {"formula": "TlMnBr3", "space_group": "Pnma", "share_of_atoms": 0.238, "formation_energy_eV_per_atom": -1.159, "structure_is_by_analogy": true}], "energy_above_that_mixture_meV_per_atom": 48}, "notes_on_the_results": {"notes": ["Through its 4 Br and 3 Cl, Tl shares faces with 3 Tl and 1 Mn, edges with 4 Tl and 1 Mn, and corners with 6 Mn. Through its 4 Br and 2 Cl, Mn shares faces with 2 Tl, edges with 2 Tl and 2 Mn, and corners with 12 Tl.", "Occupations of the d shells' natural orbitals, out of 1 for each spin, with U = 1.7 eV on Mn: Mn, majority 1.00 × 4, 0.99 and minority 0.11, 0.09, 0.03 × 2, 0.02."]}, "run_times": {"relaxation_and_ground_state": ["The learned potential PET-OMat, first guess at the structure, which DFT may not use (7 atoms): 6 s on 4 vCPUs (AMD EPYC).", "Our DFT code, r²SCAN+U+rVV10 single point, 8 runs (spin-polarised): from 7 s (7 atoms, 36 k-points, light settings) to 11 s (7 atoms, 48 k-points, light settings) on 4 vCPUs (Intel Xeon), summing to 78 s.", "Our DFT code, r²SCAN+U+rVV10 single point, 2 runs (14 atoms, 18 k-points, spin-polarised, light settings): 5 to 7 s each on 16 vCPUs (Intel Xeon).", "Our DFT code, r²SCAN+U+rVV10 relaxation, 4 runs (spin-polarised): from 10 s (7 atoms, 200 k-points, 2 steps) to 23 s (14 atoms, 96 k-points, 3 steps) on 16 vCPUs (Intel Xeon), summing to 66 s.", "Our DFT code, r²SCAN+U+rVV10 single point with band energies, 3 runs (14 atoms, spin-polarised): from 8 s (3×3×3 k-mesh, bands at 14 k-points) to 55 s (96 k-points, bands at 125 k-points) on 16 vCPUs (Intel Xeon), summing to 82 s.", "Our DFT code, r²SCAN+U+rVV10+SOC single point with band energies, 2 runs (14 atoms, 3×3×3 k-mesh): 38 s (bands at 14 k-points) and 55 s (with a search for the band edges over many further k-points) on 16 vCPUs (Intel Xeon).", "Together these used 73 vCPU-minutes."]}}